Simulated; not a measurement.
{"formula": "LaMg2Bi3", "space_group": "Pmc2_1", "property": "orbital make-up of the electronic states", "method": {"name": "r²SCAN+rVV10, with Löwdin's projections of the states", "program": "our DFT code", "known_error": "In our tests on 61 crystals, our DFT code and VASP agreed within 0.05 eV on a centre and 1 point on a share nine times in ten, but another choice of orbitals often changes a share by 10 to 60% of itself, and typically moves a centre by 0.1 eV, or by 0.3 for an early metal's d and 0.7 for a metal's p."}, "notes": ["Our DFT code projects the states on free atoms' orbitals, made orthogonal by Löwdin's method, and our own script averages over energy, so counts and shares are approximate.", "A shell's centre is the mean energy of the middle 80% of its filled states, over all its element's atoms, and its marks are the means around their 10% and 90% points. Its count includes its share of the bonds, so a formally empty shell has one too.", "Energies are from the Fermi level, and states are counted down to −12 eV, or −17 for La 5d, Bi 6s and Bi 6p. A shell may have gaps between its marks, so its centre is a mean and needn't be a level. Weight in a distant band can pull a mark far out, and the centre too.", "Densities of states are of both spins, and are converged to about 5%, except beside narrow peaks and in dips. Those at the Fermi level are averaged over about 0.1 eV, so beside a steep edge they take in its tail.", "The rest of the states lies in shells that aren't named, such as most elements' outer s, or in no orbital, as between the atoms. Most metals' empty p shells aren't projected on, so their neighbours' counts and shares take in part of that weight.", "The d shell of La is wide enough to take in part of the neighbours' states, so its weight in the filled states and at the Fermi level can be too high.", "The f shell of La is empty in the free atom, so its count is mixed in from other states, and its weight in the filled states and at the Fermi level depends much on the projection.", "These states are calculated without spin–orbit coupling, which would split Bi 6p."], "values": {"filled_shells": {"La 5d": {"electrons_per_atom": 2.1, "centre_eV": null, "lower_mark_eV": null, "upper_mark_eV": -0.8}, "La 4f": {"electrons_per_atom": 0.2, "centre_eV": -1.49, "lower_mark_eV": -4.4, "upper_mark_eV": -0.5}, "Bi 6s": {"electrons_per_atom": 1.8, "centre_eV": -10.87, "lower_mark_eV": -11.7, "upper_mark_eV": -8.6}, "Bi 6p": {"electrons_per_atom": 4.0, "centre_eV": -2.4, "lower_mark_eV": -4.3, "upper_mark_eV": -0.8}}, "states_at_the_fermi_level_per_eV_per_atom": 0.11, "mean_states_per_eV_per_atom_in_ranges_from_the_fermi_level": {"−1.5 to 0 eV": 0.49, "−0.3 to 0 eV": 0.086, "0 to 0.3 eV": 0.24, "0 to 1.5 eV": 0.53}, "shares_at_the_fermi_level_percent": {"Bi 6p": 57, "La 5d": 19, "La 4f": 4, "Bi 6s": 3, "the rest": 16}, "states_at_the_fermi_level_per_eV_per_atom_of_its_element": {"La 5d": 0.13, "La 4f": 0.03, "Bi 6s": 0.006, "Bi 6p": 0.13}}, "structure": {"cell": {"a": 4.5, "b": 11.899, "c": 6.737}, "sites": [["La", "2a", 0, 0.125, 0], ["Mg", "2a", 0, 0.2474, 0.4764], ["Mg", "2b", 0.5, 0.4682, 0.4452], ["Bi", "2a", 0, 0.3979, 0.149], ["Bi", "2b", 0.5, 0.0788, 0.3771], ["Bi", "2b", 0.5, 0.2684, 0.7442]], "relaxed_in": "r²SCAN+rVV10", "starting_structure": "a calculated one from the Alexandria database"}, "ground_state": {"method": "r²SCAN+rVV10", "program": "our DFT code", "energy_above_hull_meV_per_atom": 99, "magnetic_order": "none"}, "notes_on_the_results": {"notes": ["Part of La 5d lies far down, among the s bands, which pull its lower mark down to −8.2 eV, and can pull its centre too, which comes out at −2.42 eV, so neither is given as a value.", "Within 1.5 eV of the Fermi level the density of states, per eV and atom and averaged over about 0.1 eV, is highest (1.25) at the upper end of that range. Within 1.5 eV of the Fermi level it is lowest (0.069) at −0.10 eV."]}, "run_times": {"this_property": ["Our DFT code, r²SCAN+rVV10 single point with density of states (12 atoms, 144 k-points, 900-point k-mesh for the density of states): 92 s on 16 vCPUs (AMD EPYC)."]}}